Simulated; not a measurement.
{"formula": "MnSbSe4", "space_group": "C2/m", "property": "orbital make-up of the electronic states", "method": {"name": "r²SCAN+rVV10, with Löwdin's projections of the states", "program": "our DFT code", "known_error": "In our tests on 61 crystals, our DFT code and VASP agreed within 0.05 eV on a centre and 1 point on a share nine times in ten, but another choice of orbitals often changes a share by 10 to 60% of itself, and typically moves a centre by 0.1 eV, or by 0.3 for an early metal's d and 0.7 for a metal's p."}, "notes": ["Our DFT code projects the states on free atoms' orbitals, made orthogonal by Löwdin's method, and our own script averages over energy, so counts and shares are approximate.", "A shell's centre is the mean energy of the middle 80% of its filled states, over all its element's atoms, and its marks are the means around their 10% and 90% points. Its count includes its share of the bonds, so a formally empty shell has one too.", "Energies are from the Fermi level, and states are counted down to −12 eV, or −17 for Sb 5s, Sb 5p and Se 4p. A shell may have gaps between its marks, so its centre is a mean and needn't be a level. Weight in a distant band can pull a mark far out, and the centre too.", "Densities of states are of both spins, and are converged to about 5%, except beside narrow peaks and in dips. Those at the Fermi level are averaged over about 0.1 eV, so beside a steep edge they take in its tail.", "The rest of the states lies in shells that aren't named, such as most elements' outer s, or in no orbital, as between the atoms. Most metals' empty p shells aren't projected on, so their neighbours' counts and shares take in part of that weight.", "These states are calculated without spin–orbit coupling, which would split Sb 5p and Se 4p.", "The remaining notes are on the crystal's structure and ground state.", "Without a U, r²SCAN+rVV10 can turn an insulating sulfide or selenide with moments into a metal, as r²SCAN did GaV₄S₈ in our tests, though most such metals had no gap in HSE06 either.", "r²SCAN+rVV10 can give a metal moments that are too large, or that the real one lacks, and can choose the wrong order."], "caution": "The crystal's structure or ground state is in some doubt; see the notes after the results.", "values": {"filled_shells": {"Mn 3d": {"electrons_per_atom": 5.4, "centre_eV": -3.61, "lower_mark_eV": -4.9, "upper_mark_eV": -2.0}, "Sb 5s": {"electrons_per_atom": 1.7, "centre_eV": -9.53, "lower_mark_eV": -14.6, "upper_mark_eV": -2.6}, "Sb 5p": {"electrons_per_atom": 2.5, "centre_eV": null, "lower_mark_eV": null, "upper_mark_eV": -2.4}, "Se 4p": {"electrons_per_atom": 4.4, "centre_eV": -3.15, "lower_mark_eV": -5.8, "upper_mark_eV": -1.1}}, "states_at_the_fermi_level_per_eV_per_atom": 0.26, "mean_states_per_eV_per_atom_in_ranges_from_the_fermi_level": {"−1.5 to 0 eV": 0.41, "−0.3 to 0 eV": 0.27, "0 to 0.3 eV": 0.35, "0 to 1.5 eV": 0.57}, "shares_at_the_fermi_level_percent": {"Se 4p": 61, "Mn 3d": 20, "Sb 5s": 13, "Sb 5p": 3, "the rest": 3}, "states_at_the_fermi_level_per_eV_per_atom_of_its_element": {"Mn 3d": 0.31, "Sb 5s": 0.2, "Sb 5p": 0.044, "Se 4p": 0.24}}, "structure": {"cell": {"a": 12.089, "b": 3.7, "c": 6.517, "beta": 99.99}, "sites": [["Mn", "2a", 0, 0, 0], ["Sb", "2d", 0, 0.5, 0.5], ["Se", "4i", 0.129, 0, 0.3413], ["Se", "4i", 0.3804, 0, 0.1043]], "relaxed_in": "r²SCAN+rVV10", "starting_structure": "a calculated one from the Alexandria database"}, "ground_state": {"method": "r²SCAN+rVV10", "program": "our DFT code", "energy_above_hull_meV_per_atom": 39, "magnetic_order": "antiferromagnetic", "kind_of_order_is_decided_in_this_method": false}, "notes_on_the_results": {"notes": ["Part of Sb 5p lies far down, among the s bands, which pull its lower mark down to −13.6 eV, and can pull its centre too, which comes out at −5.55 eV, so neither is given as a value.", "Within 1.5 eV of the Fermi level the density of states, per eV and atom and averaged over about 0.1 eV, is highest (0.80) at the lower end of that range. Within 1.5 eV of the Fermi level it is lowest (0.17) at −0.45 eV.", "The remaining notes are on the crystal's structure and ground state.", "The magnetic order is undecided, since the lowest states are too close to rank with confidence."]}, "run_times": {"this_property": ["Our DFT code, r²SCAN+rVV10 single point with density of states (12 atoms, 180 k-points, 1,080-point k-mesh for the density of states, spin-polarised): 68 s on 16 vCPUs (AMD EPYC)."]}}